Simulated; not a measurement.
{"formula": "V6CrMn2", "space_group": "C2/m", "property": "electric field gradients and quadrupole couplings", "method": {"name": "r²SCAN", "program": "dft", "known_error": "In our tests on 74 crystals, none a known magnet or with a U, 83 quadrupole couplings lay typically 10% from the measured ones, but small ones can be far off, and in four salts with nearly degenerate d orbitals Fe's Mössbauer splittings were mostly 1.6 to 3 times too large."}, "notes": ["The gradients are for atoms at rest. Vzz is the tensor's principal value of largest size. A coupling is the size of eQVzz/h, for the isotope's tabulated quadrupole moment Q (Stone, IAEA, INDC(NDS)-0833, 2021). A site's number counts its element's sites in the structure's order.", "The gradients are those of the magnetic state, whose order, uneven filling of the orbitals or slight distortion can give a site a gradient or an asymmetry that the structure's symmetry forbids. Where it makes a site's atoms differ, the largest is given. An NQR line leaves out the hyperfine field of that order, which would split it.", "The remaining notes are on the crystal's structure and ground state.", "r²SCAN puts the magnetic metals Cr, Fe and Co too low in energy beside many of their compounds, so one that has been made can seem unstable, most of all where that element is among its competing phases.", "r²SCAN can give a metal moments that are too large, or that the real one lacks, and can choose the wrong order."], "caution": "Some of these results are doubtful; see the notes after them.", "values": {"sites": {"V1": {"Vzz_1e21_V_per_m2": 0.87, "asymmetry": 0.66, "Vzz_axis": "at 56° to its shortest bond (to Mn)", "isotope": "51V", "quadrupole_coupling_size_MHz": 1.1, "highest_NQR_line_MHz": 0.224}, "V2": {"Vzz_1e21_V_per_m2": 1.32, "asymmetry": 0.12, "Vzz_axis": "at 44° to its shortest bond (to V)", "isotope": "51V", "quadrupole_coupling_size_MHz": 1.66, "highest_NQR_line_MHz": 0.355}, "V3": {"Vzz_1e21_V_per_m2": -0.93, "asymmetry": 0.54, "Vzz_axis": "along b", "isotope": "51V", "quadrupole_coupling_size_MHz": 1.17, "highest_NQR_line_MHz": 0.243}, "Cr": {"Vzz_1e21_V_per_m2": 0.82, "asymmetry": 0.51, "isotope": "53Cr", "quadrupole_coupling_size_MHz": 2.99, "highest_NQR_line_MHz": 1.56}, "Mn": {"Vzz_1e21_V_per_m2": 2.44, "asymmetry": 0.09, "isotope": "55Mn", "quadrupole_coupling_size_MHz": 19.5, "highest_NQR_line_MHz": 5.84}}}, "structure": {"cell": {"a": 9.29, "b": 2.929, "c": 8.901, "beta": 107.3}, "sites": [["V", "4i", 0.0016, 0, 0.3332], ["V", "4i", 0.3327, 0, 0.4431], ["V", "4i", 0.3332, 0, 0.1114], ["Cr", "2a", 0, 0, 0], ["Mn", "4i", 0.3338, 0, 0.78]], "relaxed_in": "r²SCAN", "starting_structure": "a calculated one from the Alexandria database"}, "ground_state": {"method": "r²SCAN", "program": "dft", "energy_above_hull_meV_per_atom": 46, "magnetic_order": "antiferromagnetic"}, "notes_on_the_results": {"notes": ["By Löwdin's projections, V1's d orbitals hold 4.04 electrons, and dxy + dx²−y² − (dxz + dyz)/2 − dz² is 0.00, with z along the axis of Vzz; V2's d orbitals hold 4.04 electrons, and dxy + dx²−y² − (dxz + dyz)/2 − dz² is −0.03, with z along the axis of Vzz; V3's d orbitals hold 4.02 electrons, and dxy + dx²−y² − (dxz + dyz)/2 − dz² is 0.00, with z along the axis of Vzz. These counts move charge from anions to cations, so they compare only between sites with like neighbours, and to about 0.03 electron. A positive imbalance makes Vzz more positive, but uneven p orbitals, which aren't counted, often outweigh it.", "At Cr and Mn, a coarser mesh of k-points may change the gradient by up to a quarter, or by 0.04 × 10²¹ V/m² where it is small."]}, "run_times": {"this_property": ["r²SCAN single point with electric field gradients, 2 runs (18 atoms, spin-polarised): 67 s (480 k-points) and 2.3 min (900 k-points) on 16 vCPUs (AMD EPYC).", "r²SCAN single point (18 atoms, 480 k-points, spin-polarised): 86 s on 16 vCPUs (AMD EPYC).", "Together these used 78 vCPU-minutes."]}}